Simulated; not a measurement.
{"formula": "CaCuAl2", "space_group": "Cmcm", "property": "optical response and colour of a metal", "method": {"name": "r²SCAN", "program": "dft", "known_error": "In our tests on 21 metals, its reflectance near 633 nm missed the measured one by 4 percentage points in the median, but by 19 to 28 in copper, TiN and AuAl₂, and in an earlier test by 38 in VN."}, "notes": ["The spectrum is that of independent particles, without local fields or spin–orbit coupling. The free electrons' damping isn't calculated, but taken as 0.1 eV. The transitions between bands are smeared by 0.1 eV, and their lifetimes, which would smooth peaks and dips, are left out.", "A reflectance is a flat surface's at normal incidence, and the colour is that of its mirror reflection in daylight. They and ε are means over polarisations. The film is free-standing and has that mean ε, and the sunlight is AM1.5G. The sphere is far smaller than the wavelength, and a value for a range is a mean over photon energy. The dip is the lowest clear local minimum from 390 to 750 nm, and its place is only rough.", "r²SCAN puts the filled d bands of Cu too high, so any transitions from them begin too low, in a true metal by some tenths of an eV.", "The lowest plasmon is taken as the first energy at which ε₁ rises through zero with an ε₂ under 2, or under 5 if that zero is sharp. The strongest peak of energy loss can lie far higher. Over 8 eV ε₁ often grazes zero, so the plasmon can be many eV wide, and another zero could have counted. Its energy hasn't been tested against measurement."], "structure": {"cell": {"a": 4.086, "b": 10.623, "c": 7.079}, "sites": [["Ca", "4c", 0, 0.0541, 0.25], ["Cu", "4c", 0, 0.7771, 0.25], ["Al", "8f", 0, 0.3345, 0.059]], "relaxed_in": "r²SCAN", "starting_structure": "a calculated one from the Alexandria database"}, "values": {"unscreened_plasma_energy_of_free_electrons_eV": 4.87, "least_unscreened_plasma_energy_over_polarisations_eV": 4.22, "polarisation_of_plasmon_and_onset": "along c", "lowest_plasmon_eV": 13.17, "interband_onset_eV": null, "reflectance_percent": {"450 nm": 55, "550 nm": 54, "633 nm": 52, "650 nm": 52}, "permittivity_at_633_nm": {"ε1": 0.62, "ε2": 19}, "dip_in_reflectance": {"wavelength_nm": 670, "reflectance_percent": 52}, "interband_ε2": {"0.5 eV": 32, "0.75 eV": 35, "1 eV": 24, "1.25 eV": 25, "1.5 eV": 18, "2 eV": 19, "3 eV": 15, "5 eV": 4.8}, "colour_CIELAB": {"L*": 79, "a*": -1, "b*": -1, "C*": 2}, "sunlight_absorbed_by_an_opaque_piece_percent": 41, "daylight_through_a_10_nm_film_percent": 23, "width_of_hyperbolic_range_eV": 0.0, "absorption_of_a_small_sphere_in_water_um2_per_um3": {"400 to 700 nm": 15, "700 to 1350 nm": 6.5}, "mean_interband_ε2_from_800_to_2500_nm": 27}, "ground_state": {"method": "r²SCAN", "program": "dft", "energy_above_hull_meV_per_atom": 0, "magnetic_order": "none"}, "notes_on_the_results": {"notes": ["The free electrons' plasma energy is 4.87 eV (5.1 along a, 4.2 along b and 5.2 along c). The plasmon is given for light polarised along c, where the crystal conducts best. That polarisation's ε₁ first rises through zero at 1.78 eV, but with an ε₂ of 14 that is too damped to count as a plasmon. The lowest zero that is sharp, or has little loss, is the plasmon at 13.17 eV.", "For light polarised along c, the ε₂ of the transitions between bands is already over 1 at 0.3 eV, the lowest energy that is looked at, so no onset is given. A clear window, in which it stays under 1 just above the plasmon, is looked for only where the plasmon lies under 5 eV.", "At 633 nm, by axis, ε is 1.8 + 19i along a, −2.8 + 20i along b and 2.9 + 18i along c. Depending on the polarisation, it reflects 51% along a, 56% along b and 49% along c, a contrast of 7 points.", "The absorption of a small sphere of it in water has no strong, clear peak between 0.5 and 5 eV, but rises to 113 μm² per μm³ by 5 eV. The sphere's plasmon needs ε₁ near −3.5 and a small ε₂.", "From 1.52 eV to 2.39 eV, ε₁ is negative for one polarisation and positive for another, and that is the widest of several such stretches. But to count as hyperbolic it has to be larger in size than ε₂ in both, and no such range is 0.05 eV wide. Within that stretch it comes nearest at 2.24 eV, where ε is 3.2 + 19i along a, −4.5 + 17i along b and −0.31 + 21i along c."]}, "run_times": {"this_property": ["r²SCAN single point with independent-particle optics (8 atoms, 384 k-points, 55 empty bands, k·p interpolation between the k-points): 14 min on 4 vCPUs (AMD EPYC)."]}}